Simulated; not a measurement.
{"formula": "Na3Ce2MgS6", "space_group": "C2/m", "property": "magnetic ground state among collinear orders", "method": {"name": "r²SCAN", "program": "dft", "known_error": "On compounds of Ce, Yb and the actinides in our tests, it told rightly whether a magnet has a net moment or is an antiferromagnet in 29 of 41, and gave moments to 30 of 43 that have no magnetic order. Its competing phases and elements may have used any of our builds. Put on one zero, their energies agreed within 0.13 meV per atom in nine of ten, but about one magnetic run in fifty ended in another state."}, "notes": ["The moments are spins alone, and a site's is that within a sphere whose radius is about 0.4 of its atom's shortest bond.", "r²SCAN leaves the 4f electron of trivalent Ce at the Fermi level, which can make an insulator a metal. A partly filled 4f shell has several states in r²SCAN, and a calculation can end in one that is up to 0.1 eV per atom above the lowest.", "r²SCAN can give a metal moments that are too large, or that the real one lacks, and can choose the wrong order.", "The moment on Ce is the spin alone, without the orbital moment, which opposes the spin and is usually larger."], "caution": "Some of these results are doubtful; see the notes after them.", "values": {"magnetic_order": "antiferromagnetic", "kind_of_order_is_decided_in_this_method": false, "net_moment_μB_per_formula_unit": 0.0, "site_moments_μB": {"Ce": [0.56, -0.56]}, "list_of_orders": [{"order": "the ground state's order (spins opposed in 1/3 of the Ce–Ce pairs at 4.00 Å and 1/4 at 6.99 Å)", "energy_meV_per_magnetic_atom": -71}, {"order": "spins opposed in 1/3 of the Ce–Ce pairs at 4.00 Å and 3/4 at 6.99 Å", "energy_meV_per_magnetic_atom": -71}, {"order": "spins opposed in 2/3 of the Ce–Ce pairs at 4.00 Å and 1/4 at 6.99 Å", "energy_meV_per_magnetic_atom": -69}, {"order": "spins opposed in 2/3 of the Ce–Ce pairs at 4.00 Å and 3/4 at 6.99 Å", "energy_meV_per_magnetic_atom": -69}, {"order": "spins opposed in all of the Ce–Ce pairs at 4.00 Å and half at 6.99 Å", "energy_meV_per_magnetic_atom": -67}, {"order": "parallel spins", "energy_meV_per_magnetic_atom": 0}]}, "structure": {"cell": {"a": 6.929, "b": 11.991, "c": 6.987, "beta": 109.29}, "sites": [["Na", "2a", 0, 0, 0], ["Na", "4g", 0, 0.3346, 0], ["Ce", "4h", 0, 0.1669, 0.5], ["Mg", "2d", 0, 0.5, 0.5], ["S", "4i", 0.2512, 0, 0.7263], ["S", "8j", 0.2382, 0.3375, 0.7275]], "relaxed_in": "r²SCAN", "starting_structure": "a calculated one from the Alexandria database"}, "ground_state": {"method": "r²SCAN", "program": "dft", "energy_above_hull_meV_per_atom": 8}, "notes_on_the_results": {"notes": ["By their coarse meshes of k-points, the list's energies can be several meV off.", "The magnetic order is undecided, since the states that were compared may fill their orbitals differently. The values are for the one that ends lowest. Spins are opposed in 1/3 of the Ce–Ce pairs at 4.00 Å. The spins form (110) layers 1.9 to 3.8 Å apart, two up and two down.", "This is the lowest state found from 13 collinear starts. The list's distances and energies, per Ce, are from rougher runs with fewer k-points, on the structure relaxed from parallel spins. With the full k-points, and relaxed only where that promised a gain, this state lies 71 meV per Ce below parallel spins. Relaxing this order promised next to no gain, so its structure is the one to which the parallel start relaxed. The list leaves out further states, from −69 up.", "In our runs on such 4f spins, the parallel order and the best opposed one mostly lie within a few meV, so a difference this large probably comes from another filling of the 4f orbitals. So the order is in doubt.", "The ground state's Fermi level lies less than 0.1 eV above a gap of about 1.3 eV, with 2 electrons between them for every 24 atoms, and less than 0.1 eV below a gap of about 0.6 eV, with 2 holes between them for every 24 atoms."]}}